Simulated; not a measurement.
{"formula": "Ta6CrFe5", "space_group": "Cmmm", "property": "relaxed structure and formation energy", "method": {"name": "r²SCAN", "program": "our DFT code", "known_error": "On magnetic metals in our tests, it missed measured formation enthalpies by 0.08 eV per atom and volumes by 2% on average. Its competing phases and elements may have used any of our builds. Put on one zero, their energies agreed within 0.13 meV per atom in nine of ten, but about one magnetic run in fifty ended in another state."}, "notes": ["A learned potential took the relaxation's first steps, and DFT finished it. No distortion of lower symmetry was looked for, except any that an order of spins or orbitals brings, so the crystal may be unstable against one.", "The values with spin–orbit coupling rest on a further run, with no atom moved and the spins started along c. All the others leave it out. In our tests on six compounds, our DFT code and VASP differed by 0.01 eV per atom on average in the coupling's effect on the formation energy.", "The hull is built from a list of measured and predicted phases of these elements, in the same method. Most of those were relaxed by a learned potential and then loosely by DFT, which in a few left the potential's cell as it was.", "In our tests the cohesive energies of 22 transition metals missed by 0.4 eV per atom on average, and a compound carries its elements' errors in proportion.", "The states at the Fermi level are averaged over about 0.1 eV.", "A label such as Ta1 counts that element's sites, in the structure's order.", "The formation energy is relative to bcc Ta, antiferromagnetic bcc Cr and ferromagnetic bcc Fe.", "Our list of phases has no other structure of this formula, so none was compared.", "r²SCAN puts the magnetic metals Cr, Fe and Co too low in energy beside many of their compounds, so one that has been made can seem unstable, most of all where that element is among its competing phases. In our tests, the formation energies of CoSb, Co₂P, Zr₂Co, HfCo₂, FeGe, FeSi and Cr₃Si lay about 0.1 to 0.2 eV per atom above measured ones, but those of Pt's alloys with Cr or Fe (CrPt₃, FePt, FePt₃ and Fe₃Pt) lay about as far below.", "r²SCAN can give a metal moments that are too large, or that the real one lacks, and can choose the wrong order."], "structure": {"cell": {"a": 4.336, "b": 12.979, "c": 6.116}, "sites": [["Ta", "4k", 0, 0, 0.25], ["Ta", "8n", 0, 0.3335, 0.2501], ["Cr", "2b", 0.5, 0, 0], ["Fe", "2c", 0.5, 0, 0.5], ["Fe", "4i", 0, 0.1673, 0], ["Fe", "4j", 0, 0.1672, 0.5]], "relaxed_in": "r²SCAN", "before_relaxation": {"source": "a calculated one from the Alexandria database", "space_group": "Cmmm", "cell": {"a": 4.341, "b": 13.001, "c": 6.13}, "sites": [["Ta", "4k", 0, 0, 0.25], ["Ta", "8n", 0, 0.3336, 0.2502], ["Cr", "2b", 0.5, 0, 0], ["Fe", "2c", 0.5, 0, 0.5], ["Fe", "4i", 0, 0.1678, 0], ["Fe", "4j", 0, 0.1671, 0.5]]}}, "values": {"formation_energy_eV_per_atom": -0.026, "energy_above_hull_meV_per_atom": 55, "cohesive_energy_eV_per_atom": 6.24, "band_gap_eV": 0.0, "states_at_fermi_level_per_eV_per_atom": 0.59, "unenhanced_sommerfeld_coefficient_mJ_per_K2_per_mol_of_atoms": 1.39, "density_g_per_cm3": 13.67, "volume_Å3_per_atom": 14.34, "magnetic_order": "ferromagnetic", "kind_of_order_is_decided_in_this_method": true, "net_moment_μB_per_formula_unit": 4.07, "formation_energy_with_spin_orbit_eV_per_atom": -0.042, "band_gap_with_spin_orbit_eV": 0.0, "states_at_fermi_level_with_spin_orbit_per_eV_per_atom": 0.59, "dimensions_of_bonding": 3, "is_polar": false, "nearest_neighbours_Å": {"Ta–Fe": 2.64, "Ta–Cr": 2.65}, "neighbours": {"Ta1": "6 Fe (4 at 2.65 and 2 at 2.66 Å), 2 Cr at 2.65 Å and 6 Ta at 3.06 Å", "Ta2": "7 Fe (2 at 2.64 and 5 at 2.65 Å), 1 Cr at 2.65 Å and 6 Ta (4 at 3.06 and 2 at 3.07 Å)", "Cr": "8 Ta at 2.65 Å and 6 Fe (2 at 3.06 and 4 at 3.07 Å)", "Fe1": "8 Ta at 2.65 Å, 2 Cr at 3.06 Å and 4 Fe at 3.07 Å", "Fe2": "8 Ta (2 at 2.64, 4 at 2.65 and 2 at 2.66 Å), 4 Fe (2 at 3.05 and 2 at 3.06 Å) and 2 Cr at 3.07 Å", "Fe3": "8 Ta (2 at 2.64 and 6 at 2.65 Å) and 6 Fe (2 at 3.05, 2 at 3.06 and 2 at 3.07 Å)"}, "lowest_mixture_of_other_formulas": [{"formula": "Ta7Fe6", "space_group": "R-3m", "share_of_atoms": 0.903, "formation_energy_eV_per_atom": -0.089, "structure_is_from": "the Materials Project"}, {"formula": "Cr", "share_of_atoms": 0.083}, {"formula": "Ta", "space_group": "P-42_1m", "share_of_atoms": 0.014, "formation_energy_eV_per_atom": -0.01, "lies_below_the_elements_reference": true, "structure_is_from": "the Materials Project"}], "energy_above_that_mixture_meV_per_atom": 55}, "run_times": {"relaxation_and_ground_state": ["The learned potential PET-OMat, first guess at the structure, which DFT may not use (12 atoms): 11 s on 4 vCPUs (AMD EPYC).", "Our DFT code, r²SCAN single point, 2 runs (12 atoms): 18 s (270 k-points, light settings) and 20 s (72 k-points, spin-polarised) on 4 vCPUs (AMD EPYC).", "Our DFT code, r²SCAN single point, 49 runs (spin-polarised): from 8 s (12 atoms, 270 k-points, light settings) to 91 s (24 atoms, 280 k-points) on 16 vCPUs (AMD EPYC), summing to 26 min.", "Our DFT code, r²SCAN relaxation, 9 runs (spin-polarised): from 20 s (12 atoms, 216 k-points, 5 steps) to 1.8 min (24 atoms, 135 k-points, 5 steps) on 16 vCPUs (AMD EPYC), summing to 7.0 min.", "Our DFT code, r²SCAN single point (12 atoms, 216 k-points, spin-polarised, light settings): 37 s on 16 vCPUs (AMD EPYC).", "Our DFT code, r²SCAN single point with band energies (12 atoms, 560 k-points, bands at 238 k-points, spin-polarised): 42 s on 16 vCPUs (AMD EPYC).", "Our DFT code, r²SCAN single point with density of states (12 atoms, 144 k-points, 1,152-point k-mesh for the density of states, spin-polarised): 26 s on 16 vCPUs (AMD EPYC).", "Our DFT code, r²SCAN+SOC single point with density of states (12 atoms, 144 k-points, 1,152-point k-mesh for the density of states): 42 s on 16 vCPUs (AMD EPYC).", "Together these used 9.4 vCPU-hours."]}}